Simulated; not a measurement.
{"formula": "Pd4Pt3Zn", "space_group": "C2/m", "property": "relaxed structure and formation energy", "method": {"name": "r²SCAN", "program": "dft", "known_error": "On alloys and other crystals with few anions or none in our tests, it missed measured formation enthalpies by 0.05 eV per atom and volumes by 1.5% on average. Its competing phases and elements may have used any of our builds. Put on one zero, their energies agreed within 0.13 meV per atom in nine of ten, but about one magnetic run in fifty ended in another state."}, "notes": ["A learned potential took the relaxation's first steps, and DFT finished it. No distortion of lower symmetry was looked for, except any that an order of spins or orbitals brings, so the crystal may be unstable against one.", "The values with spin–orbit coupling rest on a further run, with no atom moved and the spins started along c. All the others leave it out.", "The hull is built from a list of measured and predicted phases of these elements, in the same method. Most of those were relaxed by a learned potential and then loosely by DFT, which in a few left the potential's cell as it was.", "In our tests the cohesive energies of 22 transition metals missed by 0.4 eV per atom on average, and a compound carries its elements' errors in proportion.", "The states at the Fermi level are averaged over about 0.1 eV.", "A label such as Pd1 counts that element's sites, in the structure's order.", "The formation energy is relative to fcc Pd (ferromagnetic in r²SCAN, unlike the real metal; the moments lower that metal by about 10 meV per Pd atom), fcc Pt and hcp Zn.", "Our list of phases has no other structure of this formula, so none was compared."], "caution": "Some of these results are doubtful; see the notes after them.", "structure": {"cell": {"a": 8.691, "b": 3.913, "c": 7.866, "beta": 117.26}, "sites": [["Pd", "4i", 0.246, 0, 0.8693], ["Pd", "4i", 0.2534, 0, 0.3788], ["Pt", "2a", 0, 0, 0], ["Pt", "4i", 0.4995, 0, 0.7488], ["Zn", "2c", 0, 0, 0.5]], "relaxed_in": "r²SCAN", "before_relaxation": {"source": "a calculated one from the Alexandria database", "space_group": "C2/m", "cell": {"a": 8.751, "b": 3.968, "c": 7.92, "beta": 117.33}, "sites": [["Pd", "4i", 0.2468, 0, 0.87], ["Pd", "4i", 0.2525, 0, 0.3779], ["Pt", "2a", 0, 0, 0], ["Pt", "4i", 0.4996, 0, 0.7485], ["Zn", "2c", 0, 0, 0.5]]}}, "values": {"formation_energy_eV_per_atom": -0.18, "energy_above_hull_meV_per_atom": 32, "cohesive_energy_eV_per_atom": 4.54, "band_gap_eV": 0.0, "states_at_fermi_level_per_eV_per_atom": 1.33, "unenhanced_sommerfeld_coefficient_mJ_per_K2_per_mol_of_atoms": 3.13, "density_g_per_cm3": 15.03, "volume_Å3_per_atom": 14.86, "magnetic_order": "ferromagnetic", "kind_of_order_is_decided_in_this_method": false, "net_moment_μB_per_formula_unit": 1.04, "formation_energy_with_spin_orbit_eV_per_atom": -0.184, "band_gap_with_spin_orbit_eV": 0.0, "dimensions_of_bonding": 3, "is_polar": false, "nearest_neighbours_Å": {"Pd–Pt": 2.71, "Pd–Zn": 2.71}, "neighbours": {"Pd1": "1 Zn at 2.71 Å, 7 Pt at 2.73 to 2.80 Å and 4 Pd (2 at 2.76 and 2 at 2.82 Å) [cuboctahedron]", "Pd2": "5 Pt at 2.71 to 2.78 Å, 3 Zn (2 at 2.73 and 1 at 2.77 Å) and 4 Pd (2 at 2.75 and 2 at 2.76 Å) [cuboctahedron]", "Pt1": "8 Pd (2 at 2.76, 4 at 2.77 and 2 at 2.78 Å) and 4 Pt at 2.78 Å [cuboctahedron]", "Pt2": "8 Pd at 2.71 to 2.80 Å, 2 Zn at 2.77 Å and 2 Pt at 2.78 Å [cuboctahedron]", "Zn": "8 Pd (2 at 2.71, 4 at 2.73 and 2 at 2.77 Å) and 4 Pt at 2.77 Å [cuboctahedron]"}, "shortest_distances_of_other_pairs_Å": {"Zn–Zn": 3.91}, "lowest_mixture_of_other_formulas": [{"formula": "Pd2Pt5Zn", "space_group": "I4/mmm", "share_of_atoms": 0.5, "formation_energy_eV_per_atom": -0.222, "structure_is_from": "Alexandria"}, {"formula": "Pd6PtZn", "space_group": "Fm-3m", "share_of_atoms": 0.5, "formation_energy_eV_per_atom": -0.2, "structure_is_by_analogy": true}], "energy_above_that_mixture_meV_per_atom": 32}, "notes_on_the_results": {"notes": ["The magnetic order is undecided, since the lowest states are too close to rank with confidence. DFT often gives a metal weak moments that the real one lacks, so this one's may not be real.", "Its states at the Fermi level have no value with spin–orbit coupling, since the ground state and the further runs with it and without it don't all have the same net moment, which may or may not be the coupling's doing.", "The moments vanish in a run with spin–orbit coupling, so the magnetic order that is given may exist only without it."]}, "run_times": {"relaxation_and_ground_state": ["The learned potential PET-MAD, first guess at the structure, which DFT may not use (8 atoms): 10 s on 4 vCPUs (Intel Xeon).", "r²SCAN single point, 8 runs (8 atoms): from 13 s (288 k-points, light settings) to 36 s (288 k-points, spin-polarised, light settings) on 4 vCPUs (AMD EPYC), summing to 3.1 min.", "r²SCAN single point, 14 runs: from 10 s (16 atoms, 144 k-points, spin-polarised, light settings) to 38 s (16 atoms, 192 k-points, spin-polarised, light settings) on 16 vCPUs (AMD EPYC), summing to 3.8 min.", "r²SCAN relaxation, 2 runs (8 atoms): 18 s (810 k-points, 5 steps) and 23 s (375 k-points, spin-polarised, 6 steps) on 16 vCPUs (AMD EPYC).", "r²SCAN single point with band energies (8 atoms, 810 k-points, bands at 546 k-points, spin-polarised): 41 s on 16 vCPUs (AMD EPYC).", "r²SCAN single point with density of states (8 atoms, 192 k-points, 1,536-point k-mesh for the density of states, spin-polarised): 14 s on 16 vCPUs (AMD EPYC).", "r²SCAN+SOC single point with density of states, 2 runs (8 atoms, 192 k-points, 1,536-point k-mesh for the density of states): 49 to 62 s each on 16 vCPUs (AMD EPYC).", "r²SCAN+SOC single point with density of states (8 atoms, 192 k-points, 1,536-point k-mesh for the density of states): 5.0 min on 32 vCPUs (Intel Xeon).", "Together these used 4.8 vCPU-hours."]}}